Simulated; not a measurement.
{"formula": "Hf2RhAl3", "space_group": "P6_3/mmc", "property": "Bader charges", "method": {"name": "r²SCAN, with Bader's analysis of the density", "program": "our DFT code", "known_error": "In our tests on over 100 crystals, our DFT code's and VASP's mean charges of an element differed by 0.01 e in the median, and by about 0.3 e at most, in perchlorates, where our DFT code's match a calculation with all the electrons."}, "notes": ["A Bader charge is not an oxidation state: in a salt it's usually smaller, and in an alloy it also counts how the atoms share the space.", "Our own script averages the atoms' charges, and gives any maximum of the density on a bond between two like atoms of a non-metal or metalloid to those atoms.", "Electrons between the atoms, as in an electride, count as an atom's unless the density has a maximum there.", "The values leave out spin–orbit coupling.", "The remaining notes are on the crystal's structure and ground state.", "r²SCAN can give a metal moments that are too large, or that the real one lacks, and can choose the wrong order."], "caution": "The crystal's structure or ground state is in some doubt; see the notes after the results.", "structure": {"cell": {"a": 5.262, "c": 8.337}, "sites": [["Hf", "4f", "1/3", "2/3", 0.0622], ["Rh", "2a", 0, 0, 0], ["Al", "6h", 0.8321, 0.6642, 0.25]], "relaxed_in": "r²SCAN", "starting_structure": "a calculated one from the Alexandria database"}, "values": {"mean_charges_e": {"Hf": 1.15, "Rh": -3.61, "Al": 0.44}, "mean_basin_volumes_Å3": {"Hf": 16.2, "Rh": 29.4, "Al": 12.7}}, "ground_state": {"method": "r²SCAN", "program": "our DFT code", "energy_above_hull_meV_per_atom": 0, "magnetic_order": "ferromagnetic"}, "notes_on_the_results": {"notes": ["The remaining notes are on the crystal's structure and ground state.", "Learned potentials relaxed some other structures of this formula and put them higher, and DFT didn't calculate them, so one may still be lower."]}, "run_times": {"this_property": ["Our DFT code, r²SCAN single point with Bader charges (12 atoms, 600 k-points, spin-polarised): 26 s on 16 vCPUs (AMD EPYC)."]}}